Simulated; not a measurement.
{"formula": "SrPt4Si12", "space_group": "Im-3", "property": "Bader charges", "method": {"name": "r²SCAN, with Bader's analysis of the density", "program": "our DFT code", "known_error": "In our tests on over 100 crystals, our DFT code's and VASP's mean charges of an element differed by 0.01 e in the median, and by about 0.3 e at most, in perchlorates, where our DFT code's match a calculation with all the electrons."}, "notes": ["A Bader charge is not an oxidation state: in a salt it's usually smaller, and in an alloy it also counts how the atoms share the space.", "Our own script averages the atoms' charges, and gives any maximum of the density on a bond between two like atoms of a non-metal or metalloid to those atoms.", "Electrons between the atoms, as in an electride, count as an atom's unless the density has a maximum there.", "The values leave out spin–orbit coupling."], "structure": {"cell": {"a": 8.393}, "sites": [["Sr", "2a", 0, 0, 0], ["Pt", "8c", 0.25, 0.25, 0.25], ["Si", "24g", 0, 0.1482, 0.3584]], "relaxed_in": "r²SCAN", "starting_structure": "a calculated one from the Alexandria database"}, "values": {"mean_charges_e": {"Sr": 1.41, "Pt": -1.71, "Si": 0.45}, "mean_basin_volumes_Å3": {"Sr": 17.3, "Pt": 24.0, "Si": 15.2}}, "ground_state": {"method": "r²SCAN", "program": "our DFT code", "energy_above_hull_meV_per_atom": 77, "magnetic_order": "none"}, "run_times": {"this_property": ["Our DFT code, r²SCAN single point with Bader charges (17 atoms, 7×7×7 k-mesh): 25 s on 4 vCPUs (AMD EPYC)."]}}